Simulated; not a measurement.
{"material": "amorphous Al₁O₀.₃₃N₀.₇₈ on Ge", "family": "amorphous insulators on silicon, germanium and other cubic channels", "design": {"channel": "Ge", "host": "Al", "guest": null, "share": 0.1, "nitrogen": 0.7}, "what": "one periodic stack of amorphous Al₁O₀.₃₃N₀.₇₈ and Ge(001), with two interfaces", "formula": "Al82Ge88N72O31", "method": "A stack is periodic, with two abrupt interfaces on Ge(001), and has no native oxide, interlayer, hydrogen or fixed charge. The insulator has just enough extra anions to take the electrons of the faces' cut bonds. The insulator was melted and quenched between the faces by the learned potential PET-MAD, with every mass set to 25 u, under restraints that keep the channel whole, its back bonds free of anions, the anions apart and the film unpolarised. Then r²SCAN relaxed it for up to about eight steps at one k-point, with the channel's inner planes held, and lined up the two sides by the potentials at their atoms. The insulator's edges are medians over 6 cells of the glass alone, which PET-MAD quenched and r²SCAN relaxed. They are from PBE0 with 1/ε∞ of exact exchange, in one snapshot of PET-MAD's zero-point and 300 K vibrations. The channel's edges are HSE06's at r²SCAN's lattice, with the valence edge raised as spin–orbit coupling raises r²SCAN's. The code is our DFT code, but for the channel's lattice and spin–orbit shift and the glass's ε∞, which are VASP's.", "check_against_measurements": {"summary": "This method failed its check, against internal photoemission from one group on 12 channels and photoemission from seven groups on silicon. Between channels, a change in the insulator's conduction edge over the channel's valence edge was 0.68 eV off (root mean square), where 0.5 was allowed and predicting no change gives 0.70. A change of insulator was 0.69 eV off for electrons, against 0.64, and 0.87 for holes, against 0.92. Without silica, both were about twice as far off as predicting no change. Against internal photoemission, the conduction edges of insulators other than silica lay 0.5 eV too low on silicon, on average, and 0.5 eV too high on germanium. Barriers for holes were 0.7 eV too high on average, and Al₂O₃'s and HfO₂'s on silicon 0.9 to 2.3 eV too high. Nine of the alloy channels weren't compared, SiGe among them. The channel's gap, which the barrier for electrons subtracts, is unchecked, as are the density, the permittivity and the bonds.", "properties": {}}, "caveats": ["The potential feels no long-range field, and it sets where the ions near the interface end up, and so the interface's dipole. Melting eight pairs again in r²SCAN moved their mean barriers by up to 0.7 eV, and the standard errors leave that out.", "A stack has a gap if r²SCAN gives it over 0.3 eV at its one k-point. The others are averaged in, and the mean is unsound if they are the majority.", "By our own rule, a cell is partly crystallised if its cations' strongest Bragg peak is over half a perfect crystal's. Glassy ones have 0.15 to 0.4 of it, and some lie between.", "The hybrid's gaps of these glasses can miss those of real films by about 2 eV either way. Silica's is 9.9 eV against a measured 8.9 (Afanas'ev and Stesmans, 2000)."], "this_stack": {"electron_barrier_ev": null, "hole_barrier_ev": null, "r2scan_gap_at_one_k_point_ev": 0.19}, "mean_of_all_stacks": {"electron_barrier_ev": null, "hole_barrier_ev": null, "percent_with_a_gap": 10.0}, "partly_crystallised": false, "strongest_bragg_peak_of_the_cations": 0.158, "mean_atom_of_the_channel_faces": {"bonds_to_insulator_anions": 1.688, "bonds_to_insulator_cations": 0.125, "bonds_along_the_face": 0.25, "share_with_under_four_bonds": 0.125}, "largest_force_left_ev_angstrom": 0.069, "quench_ps": 13.8, "structure_from_learned_potential": {"lattice_angstrom": [[11.361, 0.0, 0.0], [0.0, 11.361, 0.0], [0.0, 0.0, 33.19]], "sites_fractional": [["Ge", 0.0314, 0.0448, 0.4246], ["Ge", 0.2325, 0.2414, 0.4316], ["Ge", 0.9616, 0.4638, 0.4353], ["Ge", 0.3254, 0.7985, 0.4294], ["Ge", 0.4638, 0.9877, 0.4199], ["Ge", 0.8111, 0.2884, 0.4288], ["Ge", 0.4924, 0.5005, 0.4271], ["Ge", 0.7041, 0.709, 0.4277], ["Ge", 0.1176, 0.3831, 0.3888], ["Ge", 0.3581, 0.1319, 0.3813], ["Ge", 0.1359, 0.8728, 0.3915], ["Ge", 0.375, 0.6301, 0.3829], ["Ge", 0.6317, 0.3682, 0.3897], ["Ge", 0.8816, 0.137, 0.3814], ["Ge", 0.6214, 0.8736, 0.3853], ["Ge", 0.8673, 0.6107, 0.3883], ["Ge", 0.0078, 0.2573, 0.3406], ["Ge", 0.2426, 0.9954, 0.3415], ["Ge", 0.9983, 0.7482, 0.3472], ["Ge", 0.2458, 0.5013, 0.3437], ["Ge", 0.5017, 0.2511, 0.3441], ["Ge", 0.7513, 0.0007, 0.3439], ["Ge", 0.5025, 0.751, 0.3406], ["Ge", 0.7446, 0.4951, 0.3425], ["Ge", 0.125, 0.125, 0.2995], ["Ge", 0.375, 0.375, 0.2995], ["Ge", 0.125, 0.625, 0.2995], ["Ge", 0.375, 0.875, 0.2995], ["Ge", 0.625, 0.125, 0.2995], ["Ge", 0.875, 0.375, 0.2995], ["Ge", 0.625, 0.625, 0.2995], ["Ge", 0.875, 0.875, 0.2995], ["Ge", 0.0, 0.0, 0.2567], ["Ge", 0.25, 0.25, 0.2567], ["Ge", 0.0, 0.5, 0.2567], ["Ge", 0.25, 0.75, 0.2567], ["Ge", 0.5, 0.0, 0.2567], ["Ge", 0.75, 0.25, 0.2567], ["Ge", 0.5, 0.5, 0.2567], ["Ge", 0.75, 0.75, 0.2567], ["Ge", 0.125, 0.375, 0.2139], ["Ge", 0.375, 0.125, 0.2139], ["Ge", 0.125, 0.875, 0.2139], ["Ge", 0.375, 0.625, 0.2139], ["Ge", 0.625, 0.375, 0.2139], ["Ge", 0.875, 0.125, 0.2139], ["Ge", 0.625, 0.875, 0.2139], ["Ge", 0.875, 0.625, 0.2139], ["Ge", 0.0, 0.25, 0.1711], ["Ge", 0.25, 0.0, 0.1711], ["Ge", 0.0, 0.75, 0.1711], ["Ge", 0.25, 0.5, 0.1711], ["Ge", 0.5, 0.25, 0.1711], ["Ge", 0.75, 0.0, 0.1711], ["Ge", 0.5, 0.75, 0.1711], ["Ge", 0.75, 0.5, 0.1711], ["Ge", 0.125, 0.125, 0.1284], ["Ge", 0.375, 0.375, 0.1284], ["Ge", 0.125, 0.625, 0.1284], ["Ge", 0.375, 0.875, 0.1284], ["Ge", 0.625, 0.125, 0.1284], ["Ge", 0.875, 0.375, 0.1284], ["Ge", 0.625, 0.625, 0.1284], ["Ge", 0.875, 0.875, 0.1284], ["Ge", 0.012, 0.9887, 0.0838], ["Ge", 0.2608, 0.2498, 0.0849], ["Ge", 0.0079, 0.4913, 0.0885], ["Ge", 0.2422, 0.7556, 0.0796], ["Ge", 0.5076, 0.9962, 0.0835], ["Ge", 0.7542, 0.252, 0.0858], ["Ge", 0.4961, 0.5001, 0.0797], ["Ge", 0.7451, 0.7597, 0.0877], ["Ge", 0.1479, 0.391, 0.0441], ["Ge", 0.3882, 0.1248, 0.0411], ["Ge", 0.1204, 0.874, 0.0275], ["Ge", 0.3634, 0.6328, 0.033], ["Ge", 0.6429, 0.3758, 0.0389], ["Ge", 0.9015, 0.1387, 0.0484], ["Ge", 0.6448, 0.8845, 0.0373], ["Ge", 0.8717, 0.6206, 0.0555], ["Ge", 0.0451, 0.2464, 0.0057], ["Ge", 0.2487, 0.0405, 0.9911], ["Ge", 0.9748, 0.6904, 0.9963], ["Ge", 0.216, 0.5186, 0.9847], ["Ge", 0.5509, 0.2196, 0.9985], ["Ge", 0.7958, 0.0256, 0.9994], ["Ge", 0.5171, 0.7515, 0.9956], ["Ge", 0.7343, 0.5486, 0.0046], ["Al", 0.2778, 0.2212, 0.8479], ["N", 0.1853, 0.9684, 0.6759], ["N", 0.5738, 0.8283, 0.5177], ["N", 0.5065, 0.0703, 0.4631], ["N", 0.7294, 0.9362, 0.8947], ["N", 0.4267, 0.4748, 0.6486], ["N", 0.4922, 0.779, 0.9388], ["N", 0.496, 0.1097, 0.54], ["Al", 0.3272, 0.3852, 0.7958], ["Al", 0.09, 0.7706, 0.7609], ["Al", 0.0667, 0.3085, 0.6244], ["O", 0.3028, 0.8128, 0.6344], ["N", 0.6855, 0.662, 0.8985], ["O", 0.1869, 0.3255, 0.8156], ["N", 0.6758, 0.1022, 0.8094], ["Al", 0.6201, 0.0165, 0.8538], ["N", 0.1056, 0.6107, 0.7849], ["N", 0.0762, 0.5856, 0.9635], ["O", 0.9312, 0.9838, 0.4635], ["Al", 0.8373, 0.634, 0.9126], ["Al", 0.0737, 0.254, 0.7831], ["O", 0.6657, 0.1096, 0.9777], ["Al", 0.9251, 0.9214, 0.7215], ["Al", 0.5211, 0.48, 0.8561], ["O", 0.7246, 0.995, 0.5122], ["N", 0.9473, 0.5246, 0.6736], ["N", 0.5042, 0.2669, 0.9485], ["O", 0.0588, 0.713, 0.488], ["Al", 0.5787, 0.4289, 0.6474], ["N", 0.3827, 0.4418, 0.4661], ["O", 0.807, 0.6844, 0.6499], ["Al", 0.8579, 0.5506, 0.6258], ["N", 0.1657, 0.6856, 0.5579], ["N", 0.6154, 0.3499, 0.8572], ["N", 0.3365, 0.3241, 0.4713], ["Al", 0.7844, 0.0226, 0.6425], ["N", 0.3637, 0.4952, 0.8361], ["N", 0.5987, 0.286, 0.6712], ["Al", 0.3014, 0.5269, 0.8881], ["Al", 0.3105, 0.9709, 0.6388], ["Al", 0.6876, 0.5458, 0.561], ["N", 0.9849, 0.3186, 0.9602], ["Al", 0.446, 0.0201, 0.7172], ["Al", 0.364, 0.8294, 0.7552], ["N", 0.9025, 0.8177, 0.5331], ["Al", 0.1894, 0.2549, 0.7028], ["N", 0.3183, 0.9882, 0.7519], ["Al", 0.9098, 0.1732, 0.6858], ["N", 0.2363, 0.1801, 0.5324], ["Al", 0.2247, 0.3354, 0.5207], ["Al", 0.7751, 0.3113, 0.6111], ["Al", 0.1099, 0.7009, 0.9214], ["Al", 0.7143, 0.4861, 0.7883], ["N", 0.4582, 0.5076, 0.9087], ["N", 0.7476, 0.2315, 0.5625], ["Al", 0.5611, 0.9901, 0.508], ["N", 0.4402, 0.0378, 0.6632], ["Al", 0.7192, 0.3187, 0.5165], ["Al", 0.4188, 0.1253, 0.9222], ["N", 0.602, 0.6152, 0.9845], ["N", 0.0433, 0.2763, 0.6796], ["N", 0.852, 0.5938, 0.9675], ["N", 0.3395, 0.272, 0.6914], ["O", 0.3939, 0.2448, 0.6075], ["N", 0.1576, 0.1671, 0.9755], ["O", 0.5538, 0.119, 0.7381], ["Al", 0.9573, 0.8071, 0.8476], ["N", 0.7898, 0.9259, 0.7548], ["Al", 0.1229, 0.0785, 0.5149], ["N", 0.6646, 0.3413, 0.7684], ["Al", 0.8475, 0.3011, 0.7767], ["Al", 0.9437, 0.9295, 0.5701], ["N", 0.8421, 0.4291, 0.8197], ["O", 0.5642, 0.8011, 0.8553], ["Al", 0.1703, 0.94, 0.8528], ["O", 0.0427, 0.2036, 0.8937], ["N", 0.3629, 0.497, 0.7536], ["N", 1.0, 0.9615, 0.867], ["O", 0.1066, 0.8097, 0.8205], ["Al", 0.2191, 0.5795, 0.7433], ["Al", 0.3516, 0.1354, 0.5678], ["N", 0.5954, 0.5786, 0.8136], ["N", 0.1264, 0.1374, 0.4566], ["Al", 0.0006, 0.6884, 0.5424], ["O", 0.0671, 0.1514, 0.6125], ["Al", 0.9185, 0.2007, 0.9287], ["N", 0.7093, 0.4678, 0.6133], ["N", 0.5612, 0.1024, 0.8959], ["O", 0.1869, 0.6301, 0.8777], ["Al", 0.6115, 0.2572, 0.902], ["N", 0.3023, 0.8717, 0.8731], ["Al", 0.7307, 0.7978, 0.623], ["Al", 0.1152, 0.5432, 0.6555], ["N", 0.5621, 0.3397, 0.5085], ["Al", 0.8539, 0.642, 0.7019], ["Al", 0.6558, 0.242, 0.7219], ["O", 0.218, 0.7784, 0.9462], ["O", 0.9468, 0.755, 0.7304], ["O", 0.6325, 0.0612, 0.6127], ["Al", 0.5636, 0.7414, 0.5652], ["Al", 0.2092, 0.7989, 0.6779], ["Al", 0.5582, 0.9528, 0.6387], ["Al", 0.6678, 0.8593, 0.7174], ["Al", 0.9536, 0.4712, 0.9496], ["N", 0.3261, 0.4334, 0.553], ["N", 0.8135, 0.1887, 0.7323], ["O", 0.8771, 0.4796, 0.9013], ["N", 0.9346, 0.01, 0.6767], ["Al", 0.6234, 0.8169, 0.9055], ["O", 0.7156, 0.6993, 0.5749], ["N", 0.401, 0.2359, 0.8061], ["Al", 0.2916, 0.1182, 0.7834], ["O", 0.1269, 0.6949, 0.6484], ["Al", 0.4729, 0.2096, 0.4938], ["Al", 0.1714, 0.015, 0.7287], ["N", 0.3494, 0.0059, 0.9505], ["N", 0.5216, 0.8843, 0.7404], ["Al", 0.7933, 0.3728, 0.869], ["N", 0.7987, 0.228, 0.4783], ["Al", 0.8479, 0.0871, 0.5001], ["O", 0.8379, 0.5725, 0.7584], ["Al", 0.9899, 0.8553, 0.4885], ["Al", 0.0247, 0.1142, 0.848], ["Al", 0.4366, 0.5918, 0.7943], ["O", 0.4923, 0.9761, 0.8205], ["Al", 0.4974, 0.7008, 0.493], ["N", 0.5726, 0.6313, 0.4485], ["N", 0.7762, 0.2365, 0.905], ["N", 0.9547, 0.7519, 0.9031], ["N", 0.3388, 0.744, 0.4814], ["Al", 0.4519, 0.211, 0.6583], ["N", 0.8262, 0.7435, 0.8227], ["O", 0.7829, 0.7721, 0.4678], ["Al", 0.4213, 0.8456, 0.8389], ["N", 0.9385, 0.1723, 0.8048], ["N", 0.1674, 0.1699, 0.7484], ["Al", 0.3375, 0.858, 0.9271], ["Al", 0.7461, 0.8337, 0.5149], ["Al", 0.1616, 0.2623, 0.929], ["N", 0.9899, 0.3773, 0.7593], ["O", 0.936, 0.5826, 0.5769], ["Al", 0.8964, 0.9227, 0.9092], ["Al", 0.1712, 0.7803, 0.6031], ["Al", 0.6223, 0.1425, 0.5704], ["O", 0.3132, 0.0057, 0.5895], ["Al", 0.35, 0.4332, 0.697], ["N", 0.6894, 0.907, 0.667], ["Al", 0.2072, 0.6821, 0.826], ["Al", 0.2002, 0.7655, 0.5085], ["N", 0.3104, 0.2385, 0.9007], ["Al", 0.3376, 0.399, 0.609], ["Al", 0.0626, 0.0093, 0.6405], ["N", 0.1704, 0.4409, 0.6153], ["N", 0.8725, 0.0428, 0.9486], ["Al", 0.8144, 0.7551, 0.7683], ["O", 0.0593, 0.9271, 0.7509], ["N", 0.9619, 0.0785, 0.5405], ["N", 0.5358, 0.5953, 0.5386], ["N", 0.0906, 0.4345, 0.5258], ["Al", 0.5793, 0.0064, 0.7767], ["Al", 0.458, 0.4574, 0.5217], ["N", 0.1786, 0.4781, 0.7023], ["N", 0.2337, 0.7461, 0.7293], ["N", 0.0684, 0.8987, 0.601], ["Al", 0.9452, 0.439, 0.5498], ["N", 0.1904, 0.0903, 0.8309], ["N", 0.8307, 0.178, 0.6367], ["Al", 0.7139, 0.0772, 0.9241], ["Al", 0.9618, 0.5117, 0.7891], ["Al", 0.1861, 0.5185, 0.5625], ["Al", 0.0186, 0.4148, 0.7074], ["Al", 0.3909, 0.3645, 0.9298], ["Al", 0.9232, 0.1794, 0.5841], ["O", 0.5625, 0.8199, 0.6101], ["O", 0.816, 0.92, 0.6017], ["N", 0.2421, 0.4299, 0.9369], ["O", 0.7227, 0.7161, 0.7253], ["O", 0.7908, 0.4601, 0.5298], ["Al", 0.815, 0.0807, 0.7777], ["N", 0.3592, 0.7358, 0.8021], ["Al", 0.5558, 0.6159, 0.9316], ["N", 0.9345, 0.3453, 0.5939], ["Al", 0.68, 0.6938, 0.8423], ["Al", 0.5821, 0.2531, 0.8086], ["O", 0.1342, 0.9168, 0.5046]]}, "structure_after_r2scan": {"lattice_angstrom": [[11.361, 0.0, 0.0], [0.0, 11.361, 0.0], [0.0, 0.0, 33.19]], "sites_fractional": [["Ge", 0.0249, 0.0384, 0.4255], ["Ge", 0.2234, 0.2346, 0.4287], ["Ge", 0.9394, 0.4456, 0.4201], ["Ge", 0.3198, 0.7931, 0.431], ["Ge", 0.4548, 0.9759, 0.4229], ["Ge", 0.7926, 0.2719, 0.4285], ["Ge", 0.4907, 0.5026, 0.4237], ["Ge", 0.6964, 0.7083, 0.4278], ["Ge", 0.1168, 0.3762, 0.3858], ["Ge", 0.3622, 0.1248, 0.3824], ["Ge", 0.133, 0.87, 0.3933], ["Ge", 0.3673, 0.6307, 0.3828], ["Ge", 0.6249, 0.3639, 0.3894], ["Ge", 0.8781, 0.1291, 0.3816], ["Ge", 0.6158, 0.8724, 0.3866], ["Ge", 0.8596, 0.6187, 0.3869], ["Ge", 0.0006, 0.2515, 0.3396], ["Ge", 0.24, 0.9937, 0.3422], ["Ge", 0.9989, 0.7494, 0.3465], ["Ge", 0.2447, 0.4999, 0.3422], ["Ge", 0.4983, 0.2478, 0.3432], ["Ge", 0.7467, 0.9957, 0.3433], ["Ge", 0.5, 0.7488, 0.3408], ["Ge", 0.7427, 0.4903, 0.3423], ["Ge", 0.125, 0.125, 0.2995], ["Ge", 0.375, 0.375, 0.2995], ["Ge", 0.125, 0.625, 0.2995], ["Ge", 0.375, 0.875, 0.2995], ["Ge", 0.625, 0.125, 0.2995], ["Ge", 0.875, 0.375, 0.2995], ["Ge", 0.625, 0.625, 0.2995], ["Ge", 0.875, 0.875, 0.2995], ["Ge", 0.0, 0.0, 0.2567], ["Ge", 0.25, 0.25, 0.2567], ["Ge", 0.0, 0.5, 0.2567], ["Ge", 0.25, 0.75, 0.2567], ["Ge", 0.5, 0.0, 0.2567], ["Ge", 0.75, 0.25, 0.2567], ["Ge", 0.5, 0.5, 0.2567], ["Ge", 0.75, 0.75, 0.2567], ["Ge", 0.125, 0.375, 0.2139], ["Ge", 0.375, 0.125, 0.2139], ["Ge", 0.125, 0.875, 0.2139], ["Ge", 0.375, 0.625, 0.2139], ["Ge", 0.625, 0.375, 0.2139], ["Ge", 0.875, 0.125, 0.2139], ["Ge", 0.625, 0.875, 0.2139], ["Ge", 0.875, 0.625, 0.2139], ["Ge", 0.0, 0.25, 0.1711], ["Ge", 0.25, 0.0, 0.1711], ["Ge", 0.0, 0.75, 0.1711], ["Ge", 0.25, 0.5, 0.1711], ["Ge", 0.5, 0.25, 0.1711], ["Ge", 0.75, 0.0, 0.1711], ["Ge", 0.5, 0.75, 0.1711], ["Ge", 0.75, 0.5, 0.1711], ["Ge", 0.125, 0.125, 0.1284], ["Ge", 0.375, 0.375, 0.1284], ["Ge", 0.125, 0.625, 0.1284], ["Ge", 0.375, 0.875, 0.1284], ["Ge", 0.625, 0.125, 0.1284], ["Ge", 0.875, 0.375, 0.1284], ["Ge", 0.625, 0.625, 0.1284], ["Ge", 0.875, 0.875, 0.1284], ["Ge", 0.0102, 0.9885, 0.0844], ["Ge", 0.2606, 0.2491, 0.0856], ["Ge", 0.0074, 0.492, 0.0891], ["Ge", 0.2402, 0.7522, 0.0803], ["Ge", 0.5073, 0.9955, 0.0841], ["Ge", 0.753, 0.2516, 0.0865], ["Ge", 0.4941, 0.499, 0.0802], ["Ge", 0.7441, 0.7596, 0.0884], ["Ge", 0.1414, 0.3847, 0.0447], ["Ge", 0.3826, 0.1193, 0.0422], ["Ge", 0.1182, 0.873, 0.0294], ["Ge", 0.3588, 0.6275, 0.0339], ["Ge", 0.6371, 0.3704, 0.0396], ["Ge", 0.8959, 0.135, 0.0492], ["Ge", 0.64, 0.8788, 0.0373], ["Ge", 0.8647, 0.616, 0.0573], ["Ge", 0.0386, 0.2398, 0.0071], ["Ge", 0.2429, 0.034, 0.9929], ["Ge", 0.968, 0.6765, 0.9975], ["Ge", 0.2093, 0.5085, 0.9859], ["Ge", 0.5425, 0.214, 0.9997], ["Ge", 0.7859, 0.0228, 0.0016], ["Ge", 0.5119, 0.743, 0.9972], ["Ge", 0.7288, 0.5438, 0.0063], ["Al", 0.2678, 0.2103, 0.8494], ["N", 0.1753, 0.9578, 0.678], ["N", 0.5727, 0.8121, 0.5191], ["N", 0.4865, 0.0497, 0.469], ["N", 0.7198, 0.9266, 0.8966], ["N", 0.4171, 0.467, 0.6507], ["N", 0.484, 0.7688, 0.9408], ["N", 0.4905, 0.0821, 0.5472], ["Al", 0.3179, 0.3736, 0.7973], ["Al", 0.0797, 0.759, 0.7617], ["Al", 0.0551, 0.3, 0.6269], ["O", 0.291, 0.806, 0.6348], ["N", 0.6773, 0.652, 0.9005], ["O", 0.1776, 0.3141, 0.817], ["N", 0.6665, 0.0913, 0.811], ["Al", 0.6111, 0.0073, 0.8553], ["N", 0.0955, 0.601, 0.7866], ["N", 0.0695, 0.577, 0.9653], ["O", 0.9259, 0.9786, 0.465], ["Al", 0.8295, 0.6241, 0.9132], ["Al", 0.0633, 0.2433, 0.7845], ["O", 0.6559, 0.1046, 0.9797], ["Al", 0.9147, 0.9087, 0.7228], ["Al", 0.5129, 0.4694, 0.8576], ["O", 0.7182, 0.9864, 0.5142], ["N", 0.9376, 0.5126, 0.6754], ["N", 0.4943, 0.2575, 0.9496], ["O", 0.0522, 0.7068, 0.4891], ["Al", 0.5686, 0.4174, 0.6493], ["N", 0.3798, 0.4316, 0.4679], ["O", 0.7994, 0.6725, 0.6517], ["Al", 0.8485, 0.5385, 0.6274], ["N", 0.1542, 0.6749, 0.5592], ["N", 0.6069, 0.3391, 0.8587], ["N", 0.2939, 0.3622, 0.4682], ["Al", 0.7759, 0.0111, 0.6441], ["N", 0.356, 0.4834, 0.8377], ["N", 0.5863, 0.276, 0.6739], ["Al", 0.2935, 0.5164, 0.889], ["Al", 0.2978, 0.9633, 0.6403], ["Al", 0.6802, 0.5332, 0.5637], ["N", 0.9779, 0.3099, 0.9612], ["Al", 0.4357, 0.0081, 0.7187], ["Al", 0.3542, 0.8175, 0.7568], ["N", 0.8965, 0.8102, 0.5336], ["Al", 0.1781, 0.2404, 0.7045], ["N", 0.3083, 0.9761, 0.7539], ["Al", 0.8987, 0.1623, 0.6871], ["N", 0.2655, 0.1754, 0.5249], ["Al", 0.2143, 0.3328, 0.5216], ["Al", 0.7656, 0.2983, 0.6114], ["Al", 0.1029, 0.6925, 0.9224], ["Al", 0.7051, 0.4756, 0.7901], ["N", 0.4496, 0.4977, 0.9101], ["N", 0.7339, 0.2202, 0.5626], ["Al", 0.5541, 0.972, 0.5112], ["N", 0.4304, 0.0261, 0.6644], ["Al", 0.6965, 0.3044, 0.5169], ["Al", 0.4098, 0.1154, 0.9236], ["N", 0.5946, 0.6048, 0.9863], ["N", 0.0328, 0.2648, 0.6819], ["N", 0.8458, 0.5863, 0.9686], ["N", 0.3272, 0.2608, 0.6934], ["O", 0.384, 0.2395, 0.6098], ["N", 0.1512, 0.1601, 0.9775], ["O", 0.5429, 0.1074, 0.7399], ["Al", 0.9478, 0.7981, 0.8492], ["N", 0.7811, 0.9131, 0.7567], ["Al", 0.1299, 0.0719, 0.5129], ["N", 0.656, 0.3305, 0.7703], ["Al", 0.8374, 0.2903, 0.778], ["Al", 0.9353, 0.9204, 0.5714], ["N", 0.8328, 0.4184, 0.8213], ["O", 0.5526, 0.7871, 0.8578], ["Al", 0.1612, 0.929, 0.8543], ["O", 0.0335, 0.1926, 0.8956], ["N", 0.353, 0.4857, 0.7555], ["N", 0.9903, 0.9517, 0.869], ["O", 0.0972, 0.8001, 0.823], ["Al", 0.2095, 0.5688, 0.745], ["Al", 0.3485, 0.128, 0.5722], ["N", 0.5857, 0.5675, 0.8154], ["N", 0.1194, 0.1353, 0.457], ["Al", 0.9906, 0.6793, 0.5432], ["O", 0.0601, 0.1435, 0.6143], ["Al", 0.909, 0.1916, 0.9303], ["N", 0.6997, 0.4547, 0.6156], ["N", 0.5529, 0.0924, 0.8978], ["O", 0.1789, 0.6197, 0.8792], ["Al", 0.6019, 0.2472, 0.9033], ["N", 0.2934, 0.8626, 0.8751], ["Al", 0.7236, 0.786, 0.6247], ["Al", 0.1043, 0.5337, 0.6579], ["N", 0.5322, 0.3167, 0.5094], ["Al", 0.8435, 0.6298, 0.7033], ["Al", 0.6455, 0.2311, 0.7237], ["O", 0.2103, 0.7685, 0.9481], ["O", 0.9368, 0.7427, 0.7316], ["O", 0.6284, 0.0504, 0.6178], ["Al", 0.5597, 0.7288, 0.5668], ["Al", 0.2005, 0.7887, 0.6792], ["Al", 0.551, 0.9394, 0.6414], ["Al", 0.6584, 0.8464, 0.7194], ["Al", 0.9468, 0.4621, 0.9503], ["N", 0.3123, 0.4273, 0.5553], ["N", 0.8031, 0.1778, 0.7339], ["O", 0.8683, 0.4693, 0.9027], ["N", 0.9249, 0.999, 0.6784], ["Al", 0.6143, 0.8069, 0.9072], ["O", 0.7081, 0.6847, 0.5781], ["N", 0.3914, 0.2246, 0.8081], ["Al", 0.2817, 0.1072, 0.7849], ["O", 0.1178, 0.6845, 0.6504], ["Al", 0.4442, 0.1748, 0.5028], ["Al", 0.1606, 0.0026, 0.7307], ["N", 0.343, 0.9964, 0.9525], ["N", 0.5118, 0.8729, 0.7422], ["Al", 0.7839, 0.3621, 0.8702], ["N", 0.7847, 0.2201, 0.4791], ["Al", 0.8415, 0.0816, 0.5018], ["O", 0.8286, 0.562, 0.7604], ["Al", 0.9869, 0.8505, 0.4896], ["Al", 0.0155, 0.1036, 0.8494], ["Al", 0.4262, 0.5804, 0.796], ["O", 0.485, 0.9636, 0.8226], ["Al", 0.4924, 0.6876, 0.4942], ["N", 0.5711, 0.6225, 0.4498], ["N", 0.7663, 0.2269, 0.9071], ["N", 0.9468, 0.7427, 0.9051], ["N", 0.3333, 0.7306, 0.4829], ["Al", 0.4415, 0.2012, 0.6609], ["N", 0.817, 0.7321, 0.8248], ["O", 0.7794, 0.7651, 0.4678], ["Al", 0.4117, 0.8344, 0.8406], ["N", 0.9289, 0.1614, 0.8064], ["N", 0.1567, 0.157, 0.7504], ["Al", 0.3295, 0.8486, 0.929], ["Al", 0.7424, 0.8254, 0.5148], ["Al", 0.1518, 0.2532, 0.9303], ["N", 0.9802, 0.3664, 0.7611], ["O", 0.924, 0.5711, 0.577], ["Al", 0.8862, 0.9139, 0.9109], ["Al", 0.158, 0.7692, 0.6046], ["Al", 0.6223, 0.1185, 0.5731], ["O", 0.278, 0.013, 0.593], ["Al", 0.3388, 0.4221, 0.6987], ["N", 0.683, 0.8922, 0.669], ["Al", 0.1965, 0.6722, 0.8272], ["Al", 0.194, 0.7537, 0.5097], ["N", 0.301, 0.2286, 0.9023], ["Al", 0.3252, 0.3929, 0.6117], ["Al", 0.0533, 0.9991, 0.6421], ["N", 0.1584, 0.4317, 0.6177], ["N", 0.8618, 0.0338, 0.9507], ["Al", 0.8054, 0.741, 0.77], ["O", 0.0486, 0.9146, 0.7526], ["N", 0.9608, 0.0722, 0.5411], ["N", 0.5295, 0.5816, 0.5406], ["N", 0.0778, 0.4206, 0.5282], ["Al", 0.5694, 0.9955, 0.7783], ["Al", 0.4485, 0.4454, 0.527], ["N", 0.1684, 0.4685, 0.7042], ["N", 0.2242, 0.735, 0.7308], ["N", 0.0553, 0.8865, 0.6033], ["Al", 0.9305, 0.4259, 0.5505], ["N", 0.1811, 0.0791, 0.833], ["N", 0.8232, 0.1664, 0.6373], ["Al", 0.704, 0.0683, 0.9258], ["Al", 0.9523, 0.5004, 0.7908], ["Al", 0.1697, 0.5081, 0.5654], ["Al", 0.01, 0.4032, 0.7093], ["Al", 0.3817, 0.3546, 0.9307], ["Al", 0.9197, 0.1687, 0.586], ["O", 0.5535, 0.8103, 0.6109], ["O", 0.8066, 0.9093, 0.6026], ["N", 0.2339, 0.4204, 0.9383], ["O", 0.7125, 0.7034, 0.7272], ["O", 0.7734, 0.4448, 0.5307], ["Al", 0.8055, 0.0695, 0.779], ["N", 0.3485, 0.7246, 0.8041], ["Al", 0.5479, 0.6058, 0.9333], ["N", 0.924, 0.3345, 0.5952], ["Al", 0.6697, 0.6827, 0.8441], ["Al", 0.5728, 0.2419, 0.81], ["O", 0.1337, 0.9101, 0.5048]]}, "definitions": "The barrier for holes is the channel's valence edge less the insulator's, and that for electrons is the insulator's conduction edge less the channel's. By our own rule, the glass's valence edge passes over one filled level for every 20 anions, which in oxides usually puts it 0.2 to 0.7 eV under the highest, and with nitrogen can put it further. Its conduction edge passes over up to as many empty levels that are spread over fewer than ten atoms.", "notes_on_the_results": {"why_null": "Most of this design's stacks have no gap, so charge can cross their interfaces and pin the line-up. The mean barriers are left null, as are those of each stack with no gap."}, "run_times": ["r²SCAN and HSE06 on the channel's crystal in our DFT code (8 atoms): 44 s on 16 vCPUs (Intel Xeon).", "melt, quench and vibrations of the glass with PET-MAD, 6 runs (135 atoms): 2,981 to 3,969 s each on 4 vCPUs (AMD EPYC).", "r²SCAN relaxation of the glass in our DFT code, 6 runs (135 atoms): 101 to 313 s each on 16 vCPUs (AMD EPYC, Intel Xeon).", "levels of the glass in our DFT code, once with HSE06 and twice with dielectric-dependent PBE0, 6 runs (135 atoms): 125 to 267 s each on 16 vCPUs (AMD EPYC).", "melt and quench of the insulator on the channel with PET-MAD, 10 runs (273 atoms): 662 to 1,898 s each on 16 vCPUs (AMD EPYC, Intel Xeon).", "r²SCAN relaxation of the stack in our DFT code, 10 runs (273 atoms): 222 to 711 s each on 16 vCPUs (AMD EPYC, Intel Xeon)."]}